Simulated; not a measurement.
{"formula": "MgAg3", "space_group": "P6_3/mmc", "property": "relaxed structure and formation energy", "method": {"name": "r²SCAN", "program": "dft", "known_error": "On alloys and other crystals with few anions or none in our tests, it missed measured formation enthalpies by 0.05 eV per atom and volumes by 1.5% on average. Its competing phases and elements may have used any of our builds. Put on one zero, their energies agreed within 0.13 meV per atom in nine of ten, but about one magnetic run in fifty ended in another state."}, "notes": ["A learned potential took the relaxation's first steps, and DFT finished it. No distortion of lower symmetry was looked for, except any that an order of spins or orbitals brings, so the crystal may be unstable against one.", "The hull is built from a list of measured and predicted phases of these elements, in the same method. Most of those were relaxed by a learned potential and then loosely by DFT, which in a few left the potential's cell as it was.", "In our tests the cohesive energies of 22 transition metals missed by 0.4 eV per atom on average, and a compound carries its elements' errors in proportion.", "The states at the Fermi level are averaged over about 0.1 eV.", "The formation energy is relative to hcp Mg and fcc Ag.", "The relaxed crystal is itself among the listed phases, one from the Materials Project."], "structure": {"cell": {"a": 5.832, "c": 4.741}, "sites": [["Mg", "2c", "1/3", "2/3", 0.25], ["Ag", "6h", 0.8335, 0.667, 0.25]], "relaxed_in": "r²SCAN", "before_relaxation": {"source": "a calculated one from the Alexandria database", "space_group": "P6_3/mmc", "cell": {"a": 5.862, "c": 4.828}, "sites": [["Mg", "2c", "1/3", "2/3", 0.25], ["Ag", "6h", 0.8335, 0.667, 0.25]]}}, "values": {"formation_energy_eV_per_atom": -0.13, "energy_above_hull_meV_per_atom": 0, "cohesive_energy_eV_per_atom": 2.71, "band_gap_eV": 0.0, "states_at_fermi_level_per_eV_per_atom": 0.24, "unenhanced_sommerfeld_coefficient_mJ_per_K2_per_mol_of_atoms": 0.57, "density_g_per_cm3": 8.27, "volume_Å3_per_atom": 17.45, "magnetic_order": "none", "dimensions_of_bonding": 3, "is_polar": false, "nearest_neighbours_Å": {"Ag–Ag": 2.91, "Mg–Ag": 2.91}, "neighbours": {"Mg": "12 Ag (6 at 2.91 and 6 at 2.92 Å) [anticuboctahedron]", "Ag": "8 Ag (6 at 2.91 and 2 at 2.92 Å) and 4 Mg (2 at 2.91 and 2 at 2.92 Å) [anticuboctahedron]"}, "lowest_mixture_of_other_formulas": [{"formula": "Mg3Ag8", "space_group": "C2/m", "share_of_atoms": 0.733, "formation_energy_eV_per_atom": -0.133, "structure_is_from": "Alexandria"}, {"formula": "Mg3Ag13", "space_group": "P4mm", "share_of_atoms": 0.267, "formation_energy_eV_per_atom": -0.098, "structure_is_by_analogy": true}], "energy_above_that_mixture_meV_per_atom": -6}, "measured": ["Measured on MgAg3 (Pm-3m): volume 17.34 Å³/atom (diffraction)."], "notes_on_the_results": {"notes": ["Another structure of this formula, one built by analogy with a form of MgAu₃, in space group Cmcm, is level with the crystal, and has nearly the same volume.", "Another structure of this formula, one from the Materials Project in space group Pm-3m, lies 5 meV per atom above the crystal, which counts as a tie, and has nearly the same volume.", "No lower state came from starting with parallel spins."]}, "run_times": {"relaxation_and_ground_state": ["The learned potential PET-MAD, first guess at the structure, which DFT may not use (8 atoms): 8 s on 4 vCPUs (AMD EPYC).", "r²SCAN single point, 5 runs (8 atoms): from 8 s (80 k-points, spin-polarised) to 13 s (891 k-points) on 4 vCPUs (AMD EPYC), summing to 51 s.", "r²SCAN relaxation (8 atoms, 392 k-points, 5 steps): 15 s on 4 vCPUs (AMD EPYC).", "r²SCAN relaxation (8 atoms, 891 k-points, 5 steps): 13 s on 16 vCPUs (AMD EPYC).", "r²SCAN single point with band energies (8 atoms, 441 k-points, bands at 148 k-points): 14 s on 4 vCPUs (AMD EPYC).", "Together these used 9.3 vCPU-minutes."]}}